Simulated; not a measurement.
{"formula": "MgMoN2", "space_group": "P6_3/mmc", "property": "lattice thermal conductivity", "of": {"temperature_K": 300}, "method": {"name": "the phonons' Boltzmann equation with three-phonon, four-phonon and isotope scattering, and wave-like tunnelling between branches, on forces from r²SCAN", "program": "The DFT code, phono3py 4.13 and FourPhonon 1.3, with our own scripts for the force constants", "known_error": "In our test of r²SCAN near 300 K on 44 crystals that are bonded in three dimensions, it lay typically 13% above single crystals' measured values and 50% above polycrystals', and one in ten was off by a factor of 2."}, "notes": ["The crystal is taken as perfectly ordered, and any mixing of its elements on one kind of site, as in a solid solution, would usually lower the conductivity, and greatly if their masses differ widely.", "The conductivity is a mean over directions, for the perfect lattice as it is at 0 K, whether or not that survives to this temperature.", "The force constants were fitted to the forces in 78 randomly displaced supercells, with Born charges found by perturbation theory with r²SCAN.", "The strongest bonds set the cubic forces' share, which says little of a loosely held atom.", "The carriers' medians are weighted by the heat that each mode carries, and that of the free path needn't be the product of the other two. These medians follow whichever modes still carry the heat, so more scattering can raise them.", "The carriers' speed along a direction is only its part that way, and the figures that name no direction are of the mean.", "Branches are counted from the lowest at each wavevector.", "The phonons' mesh has 1,445 wavevectors, and a listed mode's share of the heat is that of all its equivalent wavevectors together. The modes nearest Γ also stand for the longer waves that the mesh misses, so their shares, and those of the lowest frequencies, depend on the mesh.", "The grains' walls are taken to scatter every phonon.", "Wavevectors q are in the reciprocal axes of the conventional cell."], "values": {"conductivity_W_per_m_K": 55, "conductivity_by_axis_W_per_m_K": {"a": 67, "b": 67, "c": 30}, "isotopically_pure_conductivity_W_per_m_K": 67, "conductivity_in_100_nm_grains_W_per_m_K": 29, "lattice_thermal_diffusivity_mm2_per_s": 19, "isochoric_heat_capacity_MJ_per_m3_K": 2.9, "heat_carriers": {"median_free_path_nm": 84, "median_speed_km_per_s": 5.0, "median_lifetime_ps": 17, "percent_of_heat_capacity_that_carries_half_the_heat": 2.7}, "heat_carriers_along_the_best_direction": {"median_speed_km_per_s": 3.8, "median_lifetime_ps": 15, "percent_of_heat_capacity_that_carries_half_the_heat": 2.1}, "heat_carriers_along_the_worst_direction": {"median_speed_km_per_s": 3.9, "median_lifetime_ps": 26, "percent_of_heat_capacity_that_carries_half_the_heat": 0.54}, "frequency_below_which_heat_is_carried_cm-1": {"50%": 168, "90%": 273}, "percent_of_heat_by_frequency_cm-1": {"0 to 50": 3, "50 to 100": 18, "100 to 150": 18, "150 to 200": 27, "200 to 250": 20, "250 to 300": 7, "300 to 350": 4, "over 350": 4}, "percent_of_heat_by_branch": {"1": 16, "2": 24, "3": 20, "4": 14, "5": 12, "6": 6, "7 to 24": 9}, "modes_that_carry_the_most_heat": [{"branch": 3, "at": "q = (1/17, 0, 0)", "equivalent_wavevectors": 6, "frequency_cm-1": 73, "speed_km_per_s": 9.3, "lifetime_ps": 68, "percent_of_heat": 4.5}, {"branch": 2, "at": "q = (1/17, 0, 1/5)", "equivalent_wavevectors": 12, "frequency_cm-1": 60, "speed_km_per_s": 5.9, "lifetime_ps": 58, "percent_of_heat": 2.6}, {"branch": 3, "at": "q = (1/17, 0, 1/5)", "equivalent_wavevectors": 12, "frequency_cm-1": 88, "speed_km_per_s": 8.5, "lifetime_ps": 24, "percent_of_heat": 2.2}, {"branch": 5, "at": "q = (2/17, 1/17, 1/5)", "equivalent_wavevectors": 24, "frequency_cm-1": 189, "speed_km_per_s": 7.6, "lifetime_ps": 21, "percent_of_heat": 2.1}, {"branch": 2, "at": "q = (1/17, 0, 0)", "equivalent_wavevectors": 6, "frequency_cm-1": 44, "speed_km_per_s": 5.6, "lifetime_ps": 73, "percent_of_heat": 1.8}, {"branch": 3, "at": "q = (0, 0, 1/5)", "equivalent_wavevectors": 2, "frequency_cm-1": 58, "speed_km_per_s": 9.1, "lifetime_ps": 95, "percent_of_heat": 1.7}, {"branch": 2, "at": "q = (1/17, 1/17, 2/5)", "equivalent_wavevectors": 12, "frequency_cm-1": 109, "speed_km_per_s": 5.5, "lifetime_ps": 58, "percent_of_heat": 1.6}, {"branch": 4, "at": "q = (2/17, 0, 1/5)", "equivalent_wavevectors": 12, "frequency_cm-1": 150, "speed_km_per_s": 8.3, "lifetime_ps": 22, "percent_of_heat": 1.4}], "heat_capacity_weighted_anharmonic_linewidth_percent_of_frequency": 0.42, "cubic_forces_at_classical_thermal_displacements_percent_of_harmonic": 9, "four_phonon_percent_of_heat_carrying_phonons_scattering": 2, "tunnelling_percent_of_conductivity": 0}, "structure": {"cell": {"a": 2.909, "c": 10.527}, "sites": [["Mg", "2a", 0, 0, 0], ["Mo", "2c", "1/3", "2/3", 0.25], ["N", "4f", "1/3", "2/3", 0.6275]], "relaxed_in": "r²SCAN", "starting_structure": "a measured one from the Crystallography Open Database"}, "ground_state": {"method": "r²SCAN", "program": "dft", "energy_above_hull_meV_per_atom": 0, "magnetic_order": "none"}, "notes_on_the_results": {"notes": ["The conductivity would be 2% higher without four-phonon scattering, and unchanged in the relaxation-time approximation.", "Our own correction for the longest sound waves, which phono3py's mesh samples poorly, gives 7% of the conductivity.", "A separate calculation of its harmonic spectrum, by frozen waves, found no imaginary mode at its own wavevectors.", "The remaining notes are on the crystal's structure and ground state.", "At its size, the gap in r²SCAN is typically 20 to 40% too narrow, by our tests, and can be under half the real one."]}, "run_times": {"this_property": ["Drawing of randomly displaced supercells: 1 s on 4 vCPUs (AMD EPYC).", "r²SCAN single point, 44 runs: from 6 s to 27 s (both of those: 40 atoms, 24 k-points) on 16 vCPUs, summing to 11 min.", "r²SCAN single point, 38 runs: from 21 s (24 atoms, 32 k-points) to 54 s (32 atoms, 24 k-points) on 4 vCPUs, summing to 22 min.", "r²SCAN DFPT permittivity and Born charges with their ground state (8 atoms, 243 k-points, 400-point k-mesh for the field's response in a reduced basis): 94 s on 4 vCPUs (Intel Xeon).", "phono3py and FourPhonon, phonon Boltzmann transport with three-phonon scattering and randomly sampled four-phonon processes, after a fit of force constants to given forces (8 atoms, 1,445 three-phonon q-points): 6.2 min on 16 vCPUs (AMD EPYC).", "Together these used 6.3 vCPU-hours."]}}